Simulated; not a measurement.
{"formula": "Hg2Sb3Cl", "space_group": "C2/c", "property": "Bader charges", "method": {"name": "r²SCAN+rVV10, with Bader's analysis of the density", "program": "our DFT code", "known_error": "In our tests on over 100 crystals, our DFT code's and VASP's mean charges of an element differed by 0.01 e in the median, and by about 0.3 e at most, in perchlorates, where our DFT code's match a calculation with all the electrons."}, "notes": ["Sites are numbered by element in the order of the structure's list, and are given only where an element's atoms differ by 0.05 e or more.", "A Bader charge is not an oxidation state: in a salt it's usually smaller, and in an alloy it also counts how the atoms share the space.", "Our own script averages the atoms' charges, and gives any maximum of the density on a bond between two like atoms of a non-metal or metalloid to those atoms.", "The values leave out spin–orbit coupling.", "The remaining notes are on the crystal's structure and ground state.", "Without spin–orbit coupling, a narrow gap in r²SCAN+rVV10 of a compound of Sb, Te, Hg or Tl can be too wide as well as too narrow."], "values": {"mean_charges_e": {"Hg": 0.09, "Sb": 0.17, "Cl": -0.68}, "charges_of_unlike_sites_e": {"Sb1": 0.13, "Sb2": 0.19}, "mean_basin_volumes_Å3": {"Hg": 28.7, "Sb": 31.5, "Cl": 31.6}}, "structure": {"cell": {"a": 7.982, "b": 10.436, "c": 9.075, "beta": 103.58}, "sites": [["Hg", "8f", 0.2281, 0.1461, 0.1491], ["Sb", "4e", 0, 0.297, 0.25], ["Sb", "8f", 0.1648, 0.4493, 0.4989], ["Cl", "4e", 0, 0.8295, 0.25]], "relaxed_in": "r²SCAN+rVV10", "starting_structure": "a calculated one, made by putting other elements into a structure from the Materials Project or the Crystallography Open Database and relaxing it with the learned potential PET-OMat"}, "ground_state": {"method": "r²SCAN+rVV10", "program": "our DFT code", "energy_above_hull_meV_per_atom": 15, "magnetic_order": "none"}, "run_times": {"this_property": ["Our DFT code, r²SCAN+rVV10 single point with Bader charges (12 atoms, 120 k-points): 18 s on 16 vCPUs (Intel Xeon)."]}}